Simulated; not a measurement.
{"formula": "CaPd2F8", "space_group": "C2/m", "property": "phonon spectrum", "method": {"name": "harmonic phonons by finite displacements in r²SCAN", "program": "Our DFT code for the forces and phonopy 4.13 for the interpolation, with our own scripts for the force constants and sums", "known_error": "In our tests of r²SCAN, 11 of 136 crystals with a measured structure had an imaginary mode, and in 7 crystals whose lowest mode was at 20i to 73i cm⁻¹, VASP's lay within 9 cm⁻¹ of it."}, "notes": ["The force constants are from frozen waves at 6 distinct wavevectors, on a superlattice that is at least 8 Å across.", "The LO–TO splitting is from Born charges and ε∞ found by perturbation theory in our DFT code with PBEsol+U, on the crystal as relaxed in PBEsol+U, with a U of 3.5 eV on Pd, so the longitudinal modes and the highest frequency are less sure than the rest.", "The optical frequencies at Γ are without the shift of the longitudinal modes.", "The zone's boundary is listed only where a wave doubles the cell.", "A negative frequency is an imaginary one.", "Wavevectors q are in the reciprocal axes of the conventional cell.", "The remaining notes are on the crystal's structure and ground state.", "r²SCAN can choose the wrong magnetic order, or give one to a crystal that really has none."], "caution": "Some of these results are doubtful; see the notes after them.", "structure": {"cell": {"a": 9.705, "b": 7.202, "c": 4.492, "beta": 93.79}, "sites": [["Ca", "2a", 0, 0, 0], ["Pd", "4i", 0.3821, 0, 0.7421], ["F", "4i", 0.1842, 0, 0.7299], ["F", "4i", 0.4102, 0, 0.2445], ["F", "8j", 0.1148, 0.2323, 0.2528]], "relaxed_in": "r²SCAN", "starting_structure": "a calculated one from the Alexandria database"}, "values": {"has_imaginary_modes": true, "most_imaginary_frequency_cm-1": -21, "most_imaginary_at": "q = (1, 0, 0)", "highest_frequency_cm-1": 651, "optical_frequencies_at_gamma_cm-1": [79, 103, 110, 112, 140, 143, 145, 159, 165, 203, 205, 212, 232, 245, 249, 256, 270, 289, 290, 294, 305, 311, 422, 432, 526, 541, 567, 567, 569, 606], "highest_longitudinal_frequency_at_gamma_cm-1": 650, "frequencies_at_zone_boundary_cm-1": {"q = (1, 0, 0)": [-21, 46, 53, 77, 101, 108, 111, 130, 137, 147, 167, 170, 202, 220, 226, 229, 242, 244, 251, 251, 281, 294, 302, 307, 317, 426, 455, 533, 563, 570, 573, 575, 615], "q = (1, 0, 1/2)": [28, 72, 86, 90, 100, 122, 126, 134, 138, 142, 154, 185, 195, 204, 217, 225, 237, 251, 259, 274, 280, 284, 291, 296, 301, 426, 427, 535, 552, 564, 570, 572, 578], "q = (1/2, 1/2, 0)": [34, 59, 63, 66, 76, 99, 108, 114, 129, 166, 171, 188, 217, 220, 224, 235, 240, 245, 257, 261, 271, 291, 298, 305, 328, 424, 436, 529, 535, 566, 573, 608, 645], "q = (0, 0, 1/2)": [42, 51, 62, 86, 89, 90, 113, 114, 142, 160, 181, 190, 203, 214, 226, 238, 238, 242, 242, 277, 277, 282, 293, 298, 321, 418, 421, 529, 536, 564, 569, 570, 586], "q = (1/2, 1/2, 1/2)": [54, 59, 76, 79, 93, 96, 107, 131, 135, 160, 162, 199, 212, 213, 233, 233, 236, 248, 255, 270, 271, 279, 289, 292, 310, 420, 423, 529, 532, 565, 571, 580, 606]}, "dispersion_cm-1": {"(ζ, 0, 0)": {"ζ = 0": [0, 0, 0, 79, 103, 110, 112, 140, 143, 145, 159, 170, 203, 205, 216, 232, 245, 249, 256, 270, 290, 294, 295, 311, 326, 422, 435, 526, 549, 567, 569, 606, 631], "ζ = 1/2*": [21, 24, 55, 84, 93, 101, 115, 125, 144, 145, 162, 183, 203, 206, 222, 230, 239, 243, 254, 265, 284, 296, 298, 305, 325, 426, 444, 529, 554, 564, 573, 595, 623], "ζ = 1": [-21, 46, 53, 77, 101, 108, 111, 130, 137, 147, 167, 170, 202, 220, 226, 229, 242, 244, 251, 251, 281, 294, 302, 307, 317, 426, 455, 533, 563, 570, 573, 575, 615]}, "(0, ζ, 0)": {"ζ = 0": [0, 0, 0, 79, 103, 110, 112, 140, 145, 147, 159, 165, 203, 212, 213, 232, 245, 249, 259, 270, 289, 294, 305, 311, 326, 422, 432, 526, 541, 567, 569, 606, 650], "ζ = 1/2*": [-17, 39, 63, 76, 86, 92, 106, 124, 129, 163, 173, 187, 208, 220, 234, 236, 245, 255, 255, 256, 263, 293, 305, 309, 315, 424, 440, 532, 534, 568, 575, 605, 644], "ζ = 2/3*": [-31, 47, 71, 78, 90, 92, 108, 127, 133, 159, 163, 187, 206, 224, 232, 236, 242, 245, 253, 255, 267, 294, 305, 311, 313, 424, 446, 531, 540, 568, 574, 600, 633], "ζ = 1": [-21, 46, 53, 77, 101, 108, 111, 130, 137, 147, 167, 170, 202, 220, 226, 229, 242, 244, 251, 251, 281, 294, 302, 307, 317, 426, 455, 533, 563, 570, 573, 575, 615]}, "(0, 0, ζ)": {"ζ = 0": [0, 0, 0, 79, 103, 110, 112, 143, 144, 145, 159, 165, 203, 205, 215, 232, 245, 249, 256, 270, 290, 294, 298, 311, 363, 422, 432, 526, 541, 567, 568, 569, 606], "ζ = 1/4*": [32, 36, 64, 71, 98, 101, 103, 124, 142, 159, 167, 173, 207, 211, 223, 228, 234, 250, 255, 277, 289, 290, 291, 304, 341, 419, 428, 527, 538, 566, 568, 569, 596], "ζ = 1/2": [42, 51, 62, 86, 89, 90, 113, 114, 142, 160, 181, 190, 203, 214, 226, 238, 238, 242, 242, 277, 277, 282, 293, 298, 321, 418, 421, 529, 536, 564, 569, 570, 586]}}, "density_of_states": {"bin_width_cm-1": 40, "percent_of_modes": [2, 8, 12, 8, 7, 13, 13, 12, 1, 0, 6, 0, 0, 6, 10, 2, 0], "percent_imaginary": 0.2}, "mean_frequency_cm-1": null, "zero_point_energy_meV_per_atom": null, "vibrational_entropy_J_per_K_mol_atoms": null, "isochoric_heat_capacity_J_per_K_mol_atoms": null}, "ground_state": {"method": "r²SCAN", "program": "our DFT code", "energy_above_hull_meV_per_atom": 69, "magnetic_order": "antiferromagnetic"}, "notes_on_the_results": {"notes": ["There are imaginary modes at 1 of the 6 wavevectors that were calculated. The lowest calculated mode is 21i cm⁻¹ at the zone-boundary point q = (1, 0, 0). It has 49% of its kinetic energy on Pd, 34% on F and 17% on Ca, and moves the atoms mostly along a. Ca moves furthest. So the crystal would probably distort at 0 K, unless zero-point motion prevents it. Heat can make such a structure stable, which harmonic phonons can't show. The interpolation between the waves goes down to 31i cm⁻¹, which may be its own error.", "The sums over the modes don't count as values, since they need every mode to be real. With every imaginary mode, which is 0.2% of all, taken as a real one of the same size, the sums over the zone give a mean frequency of 271 cm⁻¹, a zero-point energy of 50.3 meV per atom, and at 298 K an entropy of 26.2 and a heat capacity of 21.1 J/(K·mol of atoms). The lowest gap in the spectrum runs from 363 to 416 cm⁻¹.", "The forces are those of its calculated antiferromagnetic order at 0 K.", "The dispersion's lines are in the reciprocal axes of the conventional cell, and run from Γ up to the wave that doubles the primitive cell. A point with * is interpolated, which is least sure for the lowest branches, and can make a real mode imaginary. At ζ = 0 the longitudinal modes have their shift for that direction. On a superlattice under 10 Å across, a low mode with * can be off by half or more, as one was in our test of HfVGe. A mode with * that lies below the lowest calculated one may be the interpolation's own error. Here the interpolation may well make the lowest modes too soft.", "The remaining notes are on the crystal's structure and ground state.", "Without a U, the gap in r²SCAN of a compound with moments on an open d shell can be several times too narrow."]}, "run_times": {"this_property": ["Our DFT code, r²SCAN single point, 92 runs (spin-polarised): from 26 s to 71 s (both of those: 22 atoms, 96 k-points) on 16 vCPUs, summing to 61 min.", "Our DFT code, PBEsol+U single point, 4 runs (22 atoms, spin-polarised): from 10 s (18 k-points, light settings) to 16 s (32 k-points) on 4 vCPUs (AMD EPYC), summing to 48 s.", "Our DFT code, PBEsol+U single point (22 atoms, 144 k-points, spin-polarised): 13 s on 16 vCPUs (AMD EPYC).", "Our DFT code, PBEsol+U search for the lowest filling of the orbitals, 2 runs (22 atoms, 2×2×2 k-mesh, spin-polarised, light settings): 8 to 11 s each on 4 vCPUs (AMD EPYC).", "Our DFT code, PBEsol+U relaxation (22 atoms, 32 k-points, spin-polarised, 6 steps): 13 s on 16 vCPUs (AMD EPYC).", "Our DFT code, PBEsol+U single point with band energies, 2 runs (22 atoms, 144 k-points, spin-polarised): 22 s (bands at 76 k-points) and 22 s (bands at 57 k-points) on 16 vCPUs (AMD EPYC).", "Our DFT code, PBEsol+U DFPT permittivity and Born charges with their ground state (22 atoms, 45 k-points, further k-points of its own for the field's response, spin-polarised): 72 s on 16 vCPUs (AMD EPYC).", "phonopy, phonon spectrum and thermal properties from given force constants (11 atoms): 9 s on 4 vCPUs (Intel Xeon).", "phonopy, phonon density of states from given force constants (11 atoms): 4 s on 4 vCPUs (Intel Xeon).", "phonopy, phonon dispersion from given force constants (11 atoms): 1 s on 4 vCPUs (Intel Xeon).", "Together these used 17 vCPU-hours."]}}